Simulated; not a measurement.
{"formula": "MgAl2O4", "space_group": "Fd-3m", "property": "surface energy and band edges", "of": {"face": "(2 1 0)", "terminations": ["O, with Al2O2 at 0.15 Å beneath it as cut", "Mg, with O at 0.30 Å beneath it as cut"]}, "method": {"name": "r²SCAN on a slab", "program": "dft"}, "notes": ["The cut breaks 16.4 Al–O (1.92 Å) and 5.5 Mg–O (1.94 Å) bonds per nm², for the two new faces together.", "The slab's two sides differ, so its energy and stress are their means, and any pair of numbers is in the order of the terminations.", "The slab is bare and stoichiometric. A learned potential (PET-OMat) chose its cut.", "The remaining notes are on the crystal's structure and ground state.", "The gap in r²SCAN is typically 20 to 30% too narrow, by our tests."], "caution": "Some of these results are doubtful; see the notes after them.", "structure": {"origin_choice": 2, "cell": {"a": 8.084}, "sites": [["Mg", "8a", 0.125, 0.125, 0.125], ["Al", "16d", 0.5, 0.5, 0.5], ["O", "32e", 0.2636, 0.2636, 0.2636]], "relaxed_in": "r²SCAN", "starting_structure": "a measured one from the Crystallography Open Database", "slab": {"atoms": 126, "thickness_A": 16.3, "surface_cell": {"a": 8.08, "b": 9.9, "gamma": 114.1}}}, "values": {"mean_surface_energy_J_per_m2": null, "ionisation_energy_eV": null, "electron_affinity_eV": null}, "ground_state": {"method": "r²SCAN", "program": "dft", "energy_above_hull_meV_per_atom": 0, "magnetic_order": "none"}, "notes_on_the_results": {"notes": ["As cut, the slab has an electric field inside, from a polar cut or from charge that passes between its sides, and it wasn't relaxed. Another termination of this face needn't have one. Such a field tilts a slab's levels, and makes its energy depend on its thickness. So its figures are unreliable, and none is given as a value."], "on_the_method": {"known_error": "None applies, since it gives no value."}}, "run_times": {"this_property": ["The learned potential PET-OMat, first guess at the structure, which DFT may not use (14 atoms): 8 s on 4 vCPUs (AMD EPYC).", "The learned potential PET-OMat, screening and relaxations of candidate slabs, 4 runs (at most 128 atoms): from 1.8 min (1 face) to 8.8 min (7 faces) on 16 vCPUs (AMD EPYC), summing to 17 min.", "r²SCAN single point, 13 runs: from 31 s (84 atoms, 6 k-points, cell with vacuum) to 35 min (126 atoms, 42 k-points, cell with vacuum) on 16 vCPUs, summing to 81 min.", "r²SCAN single point, 6 runs: from 10 s (14 atoms, 120 k-points) to 1.8 min (14 atoms, 1,512 k-points) on 4 vCPUs, summing to 4.2 min.", "r²SCAN relaxation in a fixed cell, 4 runs (cell with vacuum): from 2.4 min (84 atoms, 6 k-points, 4 steps) to 9.1 min (168 atoms, 4 k-points, 8 steps) on 16 vCPUs, summing to 29 min.", "r²SCAN single point with band energies, 2 runs (cell with vacuum): 8.3 min (168 atoms, 6 k-points, bands at 14 k-points) and 11 min (140 atoms, 8 k-points, bands at 18 k-points) on 16 vCPUs (AMD EPYC).", "r²SCAN single point with band energies (14 atoms, 4×4×4 k-mesh, bands at 1 k-point): 2 s on 4 vCPUs (Intel Xeon).", "HSE06 single point with band energies (14 atoms, 4×4×4 k-mesh, bands at 1 k-point): 10 s on 16 vCPUs (Intel Xeon).", "HSE06 single point, 2 runs (cell with vacuum): 24 min (84 atoms, 6 k-points) and 95 min (112 atoms, 4 k-points) on 16 vCPUs.", "Together these used 71 vCPU-hours.", "These runs were for 4 cuts of its faces together."]}}